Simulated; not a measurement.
{"material": "amorphous SiO₂/largely crystalline HfO₂ with an oxide layer of 75% Bi and 25% La", "family": "dipole layers between amorphous silica and largely crystalline hafnia", "design": {"dopant": "La", "codopant": "Bi", "share": 75}, "added_cations_1e14_per_cm2": {"Bi": 5.44, "La": 1.81}, "method": "Learned potentials made this structure. NEP89 quenched the two films, and PET-MAD relaxed them, and then, with every mass set to 25 u, melted the middle of the stack at 5000 K, held it at 3200 K for 4.5 ps, cooled it to 1400 K in 9 ps and then to 100 K, and relaxed it. r²SCAN at 500 eV (PAW, Γ point, dipole correction) then relaxed it for up to 12 steps, towards 0.12 eV/Å. Atoms tagged 0 stayed where the potentials put them, and those tagged 2 moved as one body. The undoped stacks' and crystalline oxides' values were calculated beforehand in the DFT code, with the same PAW files. A threshold shift is the vacuum step of a blank, which is the same stack with a layer of HfO₂, less this stack's.", "check_against_measurements": "This method missed its check: for six elements, differences between mean shifts were 0.32 V off, where 0.25 was allowed and predicting no change gives 0.44. That supports a large change's direction, and not its size. The other quantities are unchecked. No measured shift was compared for Bi.", "limits": "There is no silicon channel, gate metal or fixed charge, and the layer was put at the interface by hand. The potentials have no explicit long-range electrostatics. PET-MAD's energies favour large dipoles more than r²SCAN's do, so it probably exaggerates differences between layers. The slab's free faces can set its gap. The melt's height is fixed by an assumed volume for each oxide, which the added thickness mostly repeats.", "note": "This is one small glass. Its step scatters from glass to glass by 0.6 to 1.2 V, depending on the layer, so only the mean of many is a prediction. A state's shares are as the DFT code divides it among the atoms, and another division would give other shares.", "zero_of_the_shifts": "The blank only adds HfO₂ to HfO₂, which should shift nothing, yet its vacuum step lies 0.26 ± 0.05 V from that of the stack with no layer, for an unknown cause. So the zero of these shifts is unsure by about that much, and those from the blank were mostly more negative than the measured ones.", "threshold_shift_of_all_cells_V": {"mean": -0.705, "standard_error": 0.06, "cells": 126, "mean_from_the_stack_with_no_layer": -0.448}, "r2SCAN": {"vacuum_step_hafnia_less_silica_eV": -0.456, "slab_gap_eV": 3.463, "highest_filled_state_shares": {"O": 0.93, "Si": 0.0, "Hf": 0.05, "Bi": 0.01, "La": 0.0}, "lowest_empty_state_shares": {"O": 0.45, "Si": 0.02, "Hf": 0.03, "Bi": 0.5, "La": 0.0}, "threshold_shift_V": -0.94, "largest_force_left_eV_per_angstrom": 0.395, "dopants": {"Bi": {"effective_coordination_number": 3.42, "oxygen_bond_angstrom": 2.149, "share_of_its_oxygens_on_Si": 0.35, "share_of_its_oxygens_on_Hf": 0.7}, "La": {"effective_coordination_number": 6.97, "oxygen_bond_angstrom": 2.513, "share_of_its_oxygens_on_Si": 0.14, "share_of_its_oxygens_on_Hf": 0.86}}, "Si_O_Si_bridges": 43, "oxygens_on_one_Si": 10, "O_O_bonds": 0}, "structure_from_the_learned_potentials": {"cell_angstrom": [10.5, 10.5, 30.0], "elements": "O O Si O Si O O O O O Si Si O O O O O O O Si O O Si O O O O O Si O O O O Si O Si O Si O O Si O O O Si O O O Si O Si Si Si Si Si O O O O O O O O O Si Si Si Si O Si O Si O O O Hf O O O O O O O Hf Hf O O O O O Hf Hf O O O O O O Hf Hf O O Hf O Hf O O Hf Hf O Hf Hf O O Hf O Hf O O Hf O O O O O O Hf O Hf O O Hf O O O Hf O Hf Hf O O Hf Hf O O Bi La Bi O O O O Bi Bi La O O O O O Bi O Bi O", "tags": "11101100100001111100010011001010101110101001101101000000001100000111111121221212111222211121221111211111122112211222122221212222112211121122211211111111111111111111", "positions_angstrom": [[1.192, 8.443, 12.966], [10.272, 4.699, 9.779], [1.23, 0.702, 9.406], [2.556, 7.418, 8.87], [1.785, 9.688, 13.942], [5.574, 4.408, 15.928], [2.048, 0.667, 8.043], [3.734, 3.728, 6.109], [1.395, 9.677, 9.944], [0.396, 8.59, 7.825], [4.088, 7.032, 8.519], [5.14, 9.681, 6.99], [4.251, 5.845, 7.432], [2.026, 1.694, 10.36], [4.868, 0.661, 12.23], [6.231, 4.394, 12.75], [0.177, 7.478, 10.159], [9.81, 10.299, 11.965], [7.866, 5.01, 7.72], [4.957, 4.532, 6.794], [5.914, 10.472, 8.192], [8.251, 10.427, 9.415], [1.022, 4.642, 8.683], [4.654, 8.32, 7.729], [8.354, 1.806, 11.106], [6.484, 8.788, 10.28], [7.579, 8.41, 8.021], [7.849, 2.363, 8.459], [8.521, 0.697, 12.333], [9.134, 9.117, 5.948], [3.336, 2.885, 12.019], [1.551, 3.405, 7.771], [7.005, 4.255, 10.102], [1.189, 8.236, 9.173], [5.347, 9.602, 14.322], [10.34, 4.772, 11.448], [5.108, 8.395, 12.19], [7.139, 3.821, 8.539], [3.071, 5.262, 13.531], [9.204, 5.132, 5.577], [2.106, 3.164, 10.995], [6.347, 9.361, 5.915], [3.873, 10.435, 6.317], [2.224, 4.402, 9.899], [5.673, 9.856, 12.744], [7.524, 7.031, 5.834], [6.93, 6.515, 11.49], [10.27, 1.391, 9.195], [2.306, 0.413, 6.459], [4.328, 2.41, 14.228], [7.704, 5.474, 6.172], [7.001, 9.549, 9.015], [0.225, 5.644, 5.965], [2.143, 3.384, 6.229], [7.676, 8.526, 6.395], [5.615, 3.677, 8.01], [6.231, 4.824, 5.765], [2.024, 1.841, 5.726], [4.826, 6.767, 9.94], [2.556, 0.493, 13.298], [0.423, 7.21, 5.509], [0.58, 5.734, 7.558], [1.295, 9.807, 5.793], [1.266, 4.502, 5.4], [0.193, 8.676, 6.233], [5.788, 7.537, 10.985], [7.207, 4.889, 11.562], [8.697, 1.458, 9.545], [8.783, 4.715, 11.984], [4.512, 8.34, 14.979], [2.932, 8.52, 14.473], [3.737, 1.587, 12.965], [9.208, 6.974, 22.765], [5.017, 6.828, 14.799], [7.459, 9.727, 24.539], [5.711, 8.438, 24.159], [4.167, 0.566, 20.914], [2.213, 4.454, 22.576], [5.717, 7.46, 19.124], [3.963, 2.044, 24.598], [7.766, 6.203, 16.946], [6.287, 2.186, 17.968], [8.473, 3.922, 15.494], [9.215, 3.195, 24.163], [0.46, 0.61, 23.065], [5.717, 4.446, 22.579], [0.464, 2.044, 24.592], [9.395, 0.48, 18.754], [3.626, 8.566, 20.515], [7.108, 3.182, 20.554], [9.209, 8.439, 24.158], [9.06, 9.773, 20.353], [3.956, 9.728, 24.533], [7.46, 7.286, 24.586], [5.679, 10.318, 18.891], [0.351, 0.259, 21.042], [3.904, 5.727, 20.963], [9.315, 5.729, 19.238], [7.46, 5.855, 23.059], [5.889, 1.653, 19.946], [7.383, 0.444, 20.887], [7.546, 8.364, 20.671], [5.598, 9.041, 20.434], [0.038, 3.006, 20.314], [2.188, 10.269, 20.346], [3.958, 7.288, 24.585], [3.96, 4.483, 24.531], [2.21, 7.086, 20.41], [7.186, 3.841, 17.238], [0.456, 9.729, 24.53], [3.959, 5.857, 23.059], [7.763, 6.962, 19.086], [7.424, 5.734, 20.934], [7.465, 2.042, 24.6], [3.961, 0.61, 23.071], [0.462, 4.485, 24.527], [1.709, 6.547, 14.077], [5.714, 9.697, 22.581], [2.211, 6.976, 22.761], [5.715, 3.192, 24.166], [2.213, 1.724, 22.777], [7.469, 10.027, 16.35], [5.71, 6.97, 22.769], [1.146, 3.784, 17.776], [2.208, 9.7, 22.575], [9.213, 4.449, 22.576], [2.214, 3.196, 24.161], [5.714, 1.721, 22.784], [0.031, 2.164, 18.418], [9.905, 1.578, 16.511], [9.211, 1.725, 22.779], [7.462, 0.607, 23.072], [0.792, 5.78, 20.983], [1.838, 1.261, 19.035], [4.514, 3.155, 20.045], [2.21, 8.44, 24.155], [2.54, 6.039, 18.738], [5.657, 4.757, 20.491], [0.46, 5.859, 23.054], [7.465, 4.483, 24.534], [9.205, 9.7, 22.579], [8.928, 4.179, 20.369], [4.759, 4.4, 14.102], [0.461, 7.289, 24.581], [4.593, 8.668, 16.57], [10.055, 2.565, 14.728], [4.576, 6.354, 17.267], [9.848, 8.154, 11.938], [1.15, 8.632, 19.764], [0.718, 10.16, 14.981], [2.353, 6.187, 15.98], [10.389, 6.228, 15.036], [0.76, 5.824, 17.418], [8.283, 5.995, 14.946], [2.238, 3.758, 20.225], [0.499, 5.963, 12.332], [6.25, 5.004, 18.581], [8.782, 3.345, 18.399], [8.963, 8.495, 18.659], [8.614, 1.487, 13.736], [9.455, 9.845, 16.869], [0.717, 3.437, 11.84], [5.62, 0.258, 16.781], [7.238, 10.161, 12.494]]}, "structure_after_r2SCAN": {"cell_angstrom": [10.5, 10.5, 30.0], "elements": "O O Si O Si O O O O O Si Si O O O O O O O Si O O Si O O O O O Si O O O O Si O Si O Si O O Si O O O Si O O O Si O Si Si Si Si Si O O O O O O O O O Si Si Si Si O Si O Si O O O Hf O O O O O O O Hf Hf O O O O O Hf Hf O O O O O O Hf Hf O O Hf O Hf O O Hf Hf O Hf Hf O O Hf O Hf O O Hf O O O O O O Hf O Hf O O Hf O O O Hf O Hf Hf O O Hf Hf O O Bi La Bi O O O O Bi Bi La O O O O O Bi O Bi O", "tags": "11101100100001111100010011001010101110101001101101000000001100000111111121221212111222211121221111211111122112211222122221212222112211121122211211111111111111111111", "positions_angstrom": [[1.266, 8.478, 12.972], [10.297, 4.679, 9.79], [1.225, 0.702, 9.406], [2.556, 7.418, 8.87], [1.915, 9.792, 13.777], [5.669, 4.443, 15.911], [2.048, 0.667, 8.043], [3.734, 3.728, 6.109], [1.409, 9.676, 9.935], [0.396, 8.59, 7.825], [4.088, 7.032, 8.519], [5.14, 9.681, 6.99], [4.251, 5.845, 7.432], [2.003, 1.72, 10.342], [5.096, 0.707, 12.169], [6.281, 4.433, 12.739], [0.176, 7.469, 10.145], [9.908, 10.278, 11.883], [7.866, 5.01, 7.72], [4.957, 4.532, 6.794], [5.914, 10.472, 8.192], [8.251, 10.425, 9.401], [1.022, 4.642, 8.683], [4.654, 8.32, 7.729], [8.39, 1.776, 11.111], [6.47, 8.8, 10.27], [7.579, 8.41, 8.021], [7.849, 2.363, 8.459], [8.62, 0.648, 12.312], [9.134, 9.117, 5.948], [3.495, 2.898, 11.848], [1.551, 3.405, 7.771], [7.03, 4.255, 10.1], [1.189, 8.236, 9.173], [5.439, 9.626, 14.3], [10.4, 4.786, 11.464], [5.148, 8.405, 12.188], [7.139, 3.821, 8.539], [3.056, 5.168, 13.583], [9.204, 5.132, 5.577], [2.176, 3.194, 10.949], [6.347, 9.361, 5.915], [3.873, 10.435, 6.317], [2.259, 4.44, 9.856], [5.789, 9.849, 12.723], [7.524, 7.031, 5.834], [6.98, 6.532, 11.446], [10.265, 1.379, 9.159], [2.306, 0.413, 6.459], [4.4, 2.448, 14.132], [7.704, 5.474, 6.172], [7.001, 9.549, 9.015], [0.225, 5.644, 5.965], [2.143, 3.384, 6.229], [7.676, 8.526, 6.395], [5.615, 3.677, 8.01], [6.231, 4.824, 5.765], [2.024, 1.841, 5.726], [4.834, 6.771, 9.938], [2.745, 0.501, 13.058], [0.423, 7.21, 5.509], [0.58, 5.734, 7.558], [1.295, 9.807, 5.793], [1.266, 4.502, 5.4], [0.193, 8.676, 6.233], [5.809, 7.537, 10.979], [7.261, 4.906, 11.551], [8.7, 1.452, 9.54], [8.834, 4.727, 11.968], [4.56, 8.398, 14.971], [2.973, 8.701, 14.531], [3.915, 1.636, 12.822], [9.324, 6.979, 22.768], [4.964, 6.864, 14.717], [7.575, 9.731, 24.542], [5.828, 8.442, 24.162], [4.302, 0.564, 20.903], [2.329, 4.459, 22.578], [5.832, 7.475, 19.118], [4.079, 2.049, 24.601], [7.884, 6.174, 16.953], [6.417, 2.176, 17.942], [8.64, 3.882, 15.568], [9.331, 3.2, 24.166], [0.576, 0.615, 23.068], [5.833, 4.45, 22.582], [0.58, 2.049, 24.595], [9.493, 0.444, 18.778], [3.78, 8.541, 20.638], [7.212, 3.168, 20.568], [9.326, 8.443, 24.161], [9.141, 9.767, 20.398], [4.072, 9.733, 24.536], [7.576, 7.291, 24.589], [5.777, 10.308, 18.882], [0.474, 0.18, 21.035], [4.031, 5.717, 20.961], [9.417, 5.687, 19.227], [7.576, 5.86, 23.062], [5.996, 1.654, 19.918], [7.479, 0.434, 20.878], [7.652, 8.347, 20.693], [5.713, 9.047, 20.461], [0.149, 2.989, 20.345], [2.319, 10.247, 20.341], [4.074, 7.293, 24.588], [4.077, 4.488, 24.534], [2.374, 7.069, 20.396], [7.36, 3.848, 17.231], [0.572, 9.734, 24.533], [4.075, 5.862, 23.062], [7.861, 6.93, 19.112], [7.537, 5.725, 20.935], [7.581, 2.047, 24.603], [4.077, 0.615, 23.074], [0.578, 4.49, 24.53], [1.816, 6.566, 14.137], [5.83, 9.701, 22.584], [2.327, 6.981, 22.764], [5.831, 3.197, 24.169], [2.33, 1.729, 22.78], [7.623, 9.88, 16.436], [5.826, 6.975, 22.772], [1.227, 3.78, 17.79], [2.324, 9.705, 22.578], [9.329, 4.454, 22.579], [2.33, 3.201, 24.164], [5.83, 1.726, 22.787], [0.138, 2.152, 18.44], [10.08, 1.469, 16.558], [9.327, 1.73, 22.782], [7.578, 0.612, 23.075], [0.91, 5.822, 20.973], [1.963, 1.3, 19.084], [4.63, 3.15, 20.02], [2.326, 8.445, 24.158], [2.686, 5.98, 18.738], [5.771, 4.737, 20.49], [0.576, 5.864, 23.056], [7.581, 4.487, 24.537], [9.321, 9.704, 22.582], [9.038, 4.156, 20.39], [4.828, 4.444, 14.115], [0.577, 7.294, 24.584], [4.708, 8.683, 16.56], [10.483, 2.093, 14.658], [4.715, 6.369, 17.259], [9.902, 8.125, 11.957], [1.43, 8.625, 19.575], [0.815, 10.535, 14.667], [2.468, 6.288, 16.021], [10.53, 6.236, 15.041], [0.869, 5.827, 17.466], [8.439, 5.862, 14.952], [2.353, 3.734, 20.238], [0.55, 6.001, 12.318], [6.377, 5.011, 18.585], [8.883, 3.294, 18.443], [9.116, 8.456, 18.715], [8.76, 1.4, 13.728], [9.586, 9.738, 16.991], [0.822, 3.477, 11.85], [5.803, 0.234, 16.79], [7.374, 10.063, 12.489]]}, "run_times": ["melt and quench of 2 cells with the learned potential PET-MAD, 64 runs (164 atoms): 2,636 to 8,797 s each on 4 vCPUs (AMD EPYC, Intel Xeon).", "r²SCAN relaxation, 127 runs (164 atoms): 116 to 1,249 s each on 16 vCPUs (AMD EPYC, Intel Xeon).", "HSE06 single point, 4 runs (164 atoms): 659 to 1,110 s each on 16 vCPUs (Intel Xeon)."]}